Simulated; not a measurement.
{"formula": "Cs2PtCl6", "space_group": "Fm-3m", "property": "band gap under pressure", "method": {"name": "r²SCAN+rVV10, from cells of slightly less and more volume with the shape and atoms relaxed, at 0 K", "program": "dft", "known_error": "In our tests of r²SCAN on nine mostly stiff crystals without moments, the gap's dE/d ln V was on average 1.0 eV from the measured one and its dE/dP 7 meV per GPa, though a soft crystal's error per GPa can be many times that."}, "notes": ["The slopes leave out spin–orbit coupling, which can change them.", "The remaining notes are on the crystal's structure and ground state.", "In our tests on compounds of Rh, Ir, Pd, Pt or Au with oxygen or a halogen, the gap in r²SCAN+rVV10 was typically 30 to 50% narrower than HSE06's, which may itself be too wide.", "With spin–orbit coupling a gap in r²SCAN+rVV10 is usually too narrow, so it needn't be nearer the real one than the gap without."], "structure": {"cell": {"a": 10.134}, "sites": [["Cs", "8c", 0.25, 0.25, 0.25], ["Pt", "4a", 0, 0, 0], ["Cl", "24e", 0.2307, 0, 0]], "relaxed_in": "r²SCAN+rVV10", "starting_structure": "a measured one from the Crystallography Open Database"}, "values": {"gap_slope_with_pressure_meV_per_GPa": -109, "gap_slope_with_log_volume_eV": 1.76, "least_direct_gap_slope_with_log_volume_eV": 1.76, "hydrostatic_bulk_modulus_GPa": 16.1}, "ground_state": {"method": "r²SCAN+rVV10", "program": "dft", "energy_above_hull_meV_per_atom": 0, "band_gap_eV": 2.17, "band_gap_with_spin_orbit_eV": 2.02, "magnetic_order": "none"}, "notes_on_the_results": {"notes": ["With 2% less and more volume (steps of 0.02 in ln V), and the shape and atoms relaxed, the pressure changes by +0.34 and −0.30 GPa, which is a bulk modulus of 16.1 GPa.", "The r²SCAN+rVV10 gap changes by −36 meV when squeezed and by +34 meV when stretched, so dE/d ln V is 1.76 eV and dE/dP is −109.1 meV per GPa.", "The gap stays direct, so the least direct gap has nearly the same slope."]}, "run_times": {"this_property": ["r²SCAN+rVV10 relaxation in a fixed cell, 3 runs (9 atoms, 6×6×6 k-mesh): from 5 s (1 step) to 9 s (3 steps) on 16 vCPUs (AMD EPYC), summing to 22 s.", "r²SCAN+rVV10 single point with band energies, 3 runs (9 atoms, 4×4×4 k-mesh, bands at 8 k-points): 6 to 8 s each on 4 vCPUs (AMD EPYC), summing to 20 s.", "Together these used 7.2 vCPU-minutes."]}}